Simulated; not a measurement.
{"what": "the Mg 2p and O 1s XPS lines at a defect", "defect": "Mg in place of Hf", "place": "3.2 Å from the electrode's outer plane at interface 1, in the monoclinic HfO₂", "stack": "monoclinic HfO₂(010) between TiN(001) electrodes with 3.7 more O per nm²", "series": ["XPS lines: Impurities in place of the oxide's cation at interface 1, in a stack of monoclinic HfO₂(010) between TiN(001) electrodes with 3.7 more O per nm², by the element", "XPS lines: Mg in place of the oxide's cation at the interface, for monoclinic HfO₂ between electrodes, by the electrode"], "model": "The clean cell has 296 atoms and an area of 107 Å², with sides of 10.6 and 10.7 Å. It repeats the electrode and the oxide with no vacuum, so it's a shorted capacitor with two interfaces, whose outer planes of metal are 21.8 Å apart. The electrode is 5 atomic planes of rock-salt TiN(001). It's strained by +2.5% and −3.0% in the plane, to fit the oxide, which has r²SCAN's lattice. The oxide has 4 O atoms beyond its formula for each interface. From interface 1 to 2, its planes of 8 cations have 12, 16, 16, 16, 16, 16, 16 and 12 O atoms before, between and after them. The learned potential PET-MAD annealed its faces from 2200 K, with springs that kept the electrode whole and the layers from mixing. r²SCAN took the lowest of 3 such stacks, tried 14 local disturbances on it (none of the last round lowered it by over 0.06 eV), and relaxed its atoms and period. It is one model, and a real interface has many structures. ", "method": "XPS binding energies by ΔSCF in VASP 6.6.1, with plane waves to 420 eV and PAW potentials, in the meta-GGA r²SCAN, the meta-GGA LAK and the GGA PBEsol, each self-consistent. A binding energy is the total energy with one core electron taken from one atom, less the ground state's, with the atoms held. The valence electrons relax about the hole. The hole is spherical and has no spin, and the other core electrons are frozen, so there are no multiplets, spin–orbit splittings, satellites or widths. The structures were relaxed beforehand in our DFT code's r²SCAN. The runs have the one k-point (¼, ¼, 0), 0.2 eV of Gaussian smearing and no spin. The electron goes to the Fermi level, so the cell stays neutral. The hole's periodic images are removed by this study's own model of a Gaussian charge between grounded plates, with the oxide's calculated optical permittivity. The metal's electrons screen the hole, partly on its own atom, whose gain is counted in the bands within about 1 eV of the Fermi level. Holes are made only in the metal and within about 5.5 Å of it, since in so small a cell a further one and its images can pull the oxide's conduction band down to the Fermi level. The defect has the lowest form that a search found near its site, from starts that were built by rule or proposed by learned potentials. It's named as it was built, and its bonds show what it became. Only a few of the added and near atoms have a hole. Most near ones were picked for a bond to an added atom or for the largest change of their potential in our DFT code, so they aren't typical. The Fermi level sets its charge. Its own images are removed by that model too, with the static permittivity and a charge that is fitted to the far atoms' levels. The PAW files are Hf_sv_GW, Mg_GW, N, O and Ti_sv. Where mixing didn't settle, a run went on by direct minimisation, and any error from FEXCP is that first try's.", "known_errors": "Against measurements, this study's HSE06 values (r²SCAN's at metals) were off on average by 0.32 eV (28.4%) in 55 shifts of atoms at interfaces or defects (with the right sign in 50 of the 51 of 0.3 eV or more), 0.33 eV (12.1%) in 16 shifts between layers (with the right sign in 16 of the 16 of 0.3 eV or more) and 0.42 eV (42% of a typical shift of 1 eV) in 38 lines counted from another element's or from a metal's Fermi level. Our marks are 25% with nine right signs in ten for each of the first two groups, and 0.5 eV for the third. By those, the first misses. Without GeO₂'s values, whose miss led us to change Ge's PAW file, the first group was 0.29 eV (26.6%) off, and the first misses. 49 more measured values have no calculated one. A measured peak's assignment to a bonding is itself often inferred, and some were measured on another shell, as Ga's and Ge's 3d. Of the shifts in the first two groups, O's 12 were 0.50 eV (32.1%) off. As a test of the frozen core, HSE06's shifts between gas molecules were set against all-electron ΔSCF in PySCF: Mg 2p was, in one shift, 0.18 eV (11%) too large; O 1s was, on average over 15 shifts, 0.02 eV (1%) off. The oxide's binding energies include this model's interface dipole, and are probably too high: against 18 measurements, such stacks' barriers for electrons in our DFT code's HSE06 were 0.8 eV off on average (25%) with oxidised interfaces and 1.3 eV (42%) with stoichiometric ones, mostly too low. In r²SCAN, in two stacks on Ru, a 4 × 4 mesh of k-points lowered the metal's line by 0.12 to 0.13 eV, which can be most of a metal atom's shift, and six of the oxide's by up to 0.06 eV (6% of a shift of 1 eV). In four stacks, twice the area moved eight of the oxide's lines by −0.07 to +0.12 eV. It raised most those whose hole draws part of an electron into the oxide, as happens where the barrier is low. ", "conventions": "A shift is positive where the binding energy is higher, and counts from a layer's mean line in the clean stack: O 1s from that of the monoclinic HfO₂(010). A mean line is that of the layer's regular inner atoms, with their mean initial state and the mean screening of up to three of them. In the oxide they are those 3 to 5.5 Å from the metal, which screens them more than it would a thick film, and so unevenly that this zero is uncertain by a few tenths of an eV. A shift's initial-state part is that of the core's Kohn–Sham level in the ground state, and its final-state part is the rest, which comes from how the hole is screened. Each binding energy is calculated as a difference from the same line in a gas, and put on an absolute scale by the measured Mg 2p at 57.64 eV in Mg (as given in de Jesus Oliveira Araújo, J. Mol. Model., 32, 408, 2026) and O 1s at 539.9 eV in H₂O (as given in Huang, J. Chem. Theory Comput., 20, 7990, 2024). A shift uses no measured value. Bader charges are our DFT code's, in r²SCAN, without the hole. Atoms keep their numbers in the clean stack. A depth counts from the plane that divides two layers, which an interface's own atoms can lie on either side of. Added atoms follow the last. A change is an atom's binding energy with the defect, less its own in the clean stack. Places in Å count from the defect's centre, with z across the layers.", "mean_lines_of_the_clean_stack": [{"line": "O 1s", "layer": "monoclinic HfO₂(010)", "inner_atoms": 32, "of_which_a_hole_counts_in_the_mean": 3, "shift_eV": "the zero", "O 1s binding energy from the Fermi level, eV": {"r²SCAN": 530.87, "LAK": 530.89, "PBEsol": 530.91}, "standard_deviation_of_their_initial_state_shifts_in_PBEsol_eV": 0.19, "part of the line that is screening by the other layers, in the continuum model, eV": -0.27}], "the_same_atoms_in_the_clean_stack": [{"atom": "O139", "place": "4.3 Å into the monoclinic HfO₂(010) from the electrode's outer plane at interface 1", "bonds_angstrom": {"Hf155": 2.002, "Hf131": 2.008, "Hf135": 2.18}, "bond_angles_degrees": [103, 107, 144], "bader_charge": -1.32, "O 1s shift, eV": {"r²SCAN": -0.31, "LAK": -0.31, "PBEsol": -0.29}, "parts_of_PBEsol's_shift_eV": {"initial_state": -0.33, "final_state": 0.04}, "O 1s binding energy from the Fermi level, eV": {"r²SCAN": 530.57, "LAK": 530.58, "PBEsol": 530.62}, "its_gain_of_electrons_with_the_hole_in_r²SCAN": 0.0}, {"atom": "O121", "place": "1.9 Å into the monoclinic HfO₂(010) from the electrode's outer plane at interface 1", "bonds_angstrom": {"Ti104": 1.817, "Hf131": 1.95}, "bond_angles_degrees": [119], "bader_charge": -1.2, "O 1s shift, eV": {"r²SCAN": -0.9, "LAK": -0.89, "PBEsol": -0.89}, "parts_of_PBEsol's_shift_eV": {"initial_state": -0.22, "final_state": -0.67}, "O 1s binding energy from the Fermi level, eV": {"r²SCAN": 529.97, "LAK": 530.0, "PBEsol": 530.02}, "its_gain_of_electrons_with_the_hole_in_r²SCAN": 0.0}], "with_the_defect": [{"place": "3.2 Å into the monoclinic HfO₂(010) from the electrode's outer plane at interface 1", "new_bonds_angstrom": {"O121–Mg297": 1.96, "O126–Mg297": 2.17, "O139–Mg297": 1.96, "O143–Mg297": 2.08, "O147–Mg297": 2.09}, "atoms_with_a_hole": [{"atom": "Mg297", "which": "added", "place": "3.2 Å into the monoclinic HfO₂(010) from the electrode's outer plane at interface 1", "bonds_angstrom": {"O121": 1.958, "O139": 1.963, "O143": 2.085, "O147": 2.09, "O126": 2.174}, "bader_charge": 1.77, "Mg 2p binding energy from the Fermi level, eV": {"r²SCAN": 49.94, "LAK": 50.27, "PBEsol": 49.66}, "its_gain_of_electrons_with_the_hole_in_r²SCAN": 0.0}, {"atom": "O139", "which": "bonded to the added Mg", "place": "4.2 Å into the monoclinic HfO₂(010) from the electrode's outer plane at interface 1", "bonds_angstrom": {"Mg297": 1.963, "Hf155": 1.964, "Hf135": 2.056}, "bond_angles_degrees": [108, 114, 136], "bader_charge": -1.36, "O 1s shift, eV": {"r²SCAN": -0.79, "LAK": -0.79, "PBEsol": -0.73}, "parts_of_PBEsol's_shift_eV": {"initial_state": -0.9, "final_state": 0.17}, "O 1s binding energy from the Fermi level, eV": {"r²SCAN": 530.09, "LAK": 530.1, "PBEsol": 530.17}, "its_gain_of_electrons_with_the_hole_in_r²SCAN": 0.0, "change_eV": {"r²SCAN": -0.48, "LAK": -0.48, "PBEsol": -0.45}, "parts_of_PBEsol's_change_eV": {"initial_state": -0.57, "final_state": 0.12}}, {"atom": "O121", "which": "bonded to the added Mg", "place": "2.0 Å into the monoclinic HfO₂(010) from the electrode's outer plane at interface 1", "bonds_angstrom": {"Ti104": 1.7, "Mg297": 1.958}, "bond_angles_degrees": [127], "bader_charge": -1.16, "O 1s shift, eV": {"r²SCAN": -1.47, "LAK": -1.44, "PBEsol": -1.4}, "parts_of_PBEsol's_shift_eV": {"initial_state": -0.69, "final_state": -0.71}, "O 1s binding energy from the Fermi level, eV": {"r²SCAN": 529.4, "LAK": 529.45, "PBEsol": 529.51}, "its_gain_of_electrons_with_the_hole_in_r²SCAN": 0.0, "change_eV": {"r²SCAN": -0.57, "LAK": -0.56, "PBEsol": -0.51}, "parts_of_PBEsol's_change_eV": {"initial_state": -0.47, "final_state": -0.04}}], "near_atoms_angstrom": {"Mg297": [0.0, 0.0, 0.0], "O121": [1.36, -0.66, -1.24], "O139": [-0.26, -1.67, 1.01], "O143": [1.37, 1.06, 1.16], "O147": [-1.38, 0.91, 1.28], "O126": [-0.75, 1.67, -1.18], "O127": [-1.19, -2.09, -1.4], "Hf153": [0.03, 2.24, 2.32], "O151": [2.48, -1.56, 1.46], "Ti104": [1.26, -0.73, -2.94], "Hf134": [-2.5, 2.23, -0.06], "Hf135": [-1.78, -2.86, 0.3], "N98": [-0.87, -0.26, -3.34], "O122": [-3.26, 0.31, -1.14], "Ti115": [-0.57, 1.73, -3.01], "O152": [-2.83, -1.63, 1.46], "Hf133": [2.74, 2.31, 0.17]}, "PBEsol's initial-state changes of the near atoms' lines, with no hole, eV": {"O121 1s": -0.47, "O139 1s": -0.57, "O143 1s": -0.25, "O147 1s": -0.31, "O126 1s": -0.06, "O127 1s": -0.33, "Hf153 4f": -0.08, "O151 1s": -0.08, "Ti104 2p": -0.47, "Hf134 4f": 0.01, "Hf135 4f": -0.32, "N98 1s": -0.15, "O122 1s": 0.02, "Ti115 2p": 0.12, "O152 1s": -0.17, "Hf133 4f": -0.03}}], "agreement_of_the_functionals_on_the_changes": {"margin": 0.1, "all methods": {"on_each_atom's_sign": {"agree": 2, "disagree": 0}, "on_each_pair's_order": {"agree": 0, "disagree": 0, "too_close_to_tell": 1}}, "LAK against r²SCAN": {"on_each_atom's_sign": {"agree": 2, "disagree": 0}, "on_each_pair's_order": {"agree": 0, "disagree": 0, "too_close_to_tell": 1}, "mean_difference": 0.005, "mean_absolute_difference_as_percent_of_the_mean_size": 1.0, "mean_absolute_difference_in_changes_between_atoms_as_percent_of_their_mean_size": null}, "PBEsol against r²SCAN": {"on_each_atom's_sign": {"agree": 2, "disagree": 0}, "on_each_pair's_order": {"agree": 0, "disagree": 0, "too_close_to_tell": 1}, "mean_difference": 0.045, "mean_absolute_difference_as_percent_of_the_mean_size": 8.6, "mean_absolute_difference_in_changes_between_atoms_as_percent_of_their_mean_size": null}}, "median minutes for one hole on 32 CPUs, with each functional starting from the last one's orbitals": {"PBEsol": 13.4, "r²SCAN": 10.1, "LAK": 16.2}, "run_times": ["single points of the ground state in VASP, in PBEsol, then r²SCAN, then LAK, 2 runs (296 atoms): 2,788 to 3,055 s each on 32 vCPUs (AMD EPYC).", "single points with a core hole in VASP, in PBEsol, then r²SCAN, then LAK, 7 runs (296 atoms): 1,651 to 3,253 s each on 32 vCPUs (AMD EPYC)."]}